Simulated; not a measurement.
{"formula": "MgWNi14", "space_group": "P4/mmm", "property": "electric field gradients and quadrupole couplings", "method": {"name": "r²SCAN", "program": "our DFT code", "known_error": "In our tests on 74 crystals, none a known magnet or with a U, 83 quadrupole couplings lay typically 10% from the measured ones, but small ones can be far off, and in four salts with nearly degenerate d orbitals Fe's Mössbauer splittings were mostly 1.6 to 3 times too large."}, "notes": ["The gradients are for atoms at rest. Vzz is the tensor's principal value of largest size. A coupling is the size of eQVzz/h, for the isotope's tabulated quadrupole moment Q (Stone, IAEA, INDC(NDS)-0833, 2021). A site's number counts its element's sites in the structure's order.", "Spin–orbit coupling is left out, which can move the gradients at and beside W. In our tests it moved some heavy elements' by next to nothing, and Bi's in Bi₂Se₃ by over half.", "We haven't compared a gradient at W with measurement, so the known error doesn't cover it.", "The gradients are those of the magnetic state, whose order, uneven filling of the orbitals or slight distortion can give a site a gradient or an asymmetry that the structure's symmetry forbids. Where it makes a site's atoms differ, the largest is given. An NQR line leaves out the hyperfine field of that order, which would split it.", "The remaining notes are on the crystal's structure and ground state.", "r²SCAN can give a metal moments that are too large, or that the real one lacks, and can choose the wrong order."], "caution": "Some of these results are doubtful; see the notes after them.", "values": {"sites": {"Mg": {"Vzz_1e21_V_per_m2": 0.01}, "W": {"Vzz_1e21_V_per_m2": -2.93, "asymmetry": 0.0}, "Ni1": {"Vzz_1e21_V_per_m2": -2.2, "asymmetry": 0.0, "isotope": "61Ni", "quadrupole_coupling_size_MHz": 8.63, "highest_NQR_line_MHz": 4.32}, "Ni2": {"Vzz_1e21_V_per_m2": 2.89, "asymmetry": 0.0, "isotope": "61Ni", "quadrupole_coupling_size_MHz": 11.3, "highest_NQR_line_MHz": 5.67}, "Ni3": {"Vzz_1e21_V_per_m2": -1.52, "asymmetry": 0.69, "isotope": "61Ni", "quadrupole_coupling_size_MHz": 5.94, "highest_NQR_line_MHz": 3.19}, "Ni4": {"Vzz_1e21_V_per_m2": 2.49, "asymmetry": 0.79, "isotope": "61Ni", "quadrupole_coupling_size_MHz": 9.74, "highest_NQR_line_MHz": 5.35}, "Ni5": {"Vzz_1e21_V_per_m2": -0.48, "asymmetry": 0.08, "isotope": "61Ni", "quadrupole_coupling_size_MHz": 1.86, "highest_NQR_line_MHz": 0.933}}}, "structure": {"cell": {"a": 5.005, "c": 7.065}, "sites": [["Mg", "1a", 0, 0, 0], ["W", "1c", 0.5, 0.5, 0], ["Ni", "1b", 0, 0, 0.5], ["Ni", "1d", 0.5, 0.5, 0.5], ["Ni", "2e", 0, 0.5, 0.5], ["Ni", "2f", 0, 0.5, 0], ["Ni", "8r", 0.2525, 0.2525, 0.2581]], "relaxed_in": "r²SCAN", "starting_structure": "a calculated one from the Alexandria database"}, "ground_state": {"method": "r²SCAN", "program": "our DFT code", "energy_above_hull_meV_per_atom": 36, "magnetic_order": "ferromagnetic"}, "notes_on_the_results": {"notes": ["The gradient at Ni1, Ni2, Ni3, Ni4 and Ni5 is less sure than the known error says. In our repeats of gradients over 0.3 × 10²¹ V/m² that passed our other checks, our DFT code's and VASP's sizes differed by over a quarter at 17 of 48 sites of Ni and 12 of 44 of Ir, against 4% of all others.", "At W, Ni1, Ni2, Ni3, Ni4 and Ni5, a coarser mesh of k-points may change the gradient by up to a quarter, or by 0.04 × 10²¹ V/m² where it is small.", "At Mg the asymmetry comes out as 0.00, with Vzz along c, and 25Mg's coupling and highest NQR line as 0.057 and 0.017 MHz. Only Vzz is given as a value, and it shows only that the gradient is near zero, since in a metal so small a one may be mostly the k-mesh's noise."]}, "run_times": {"this_property": ["Our DFT code, r²SCAN single point with electric field gradients, 2 runs (16 atoms, spin-polarised): 62 s (1,134 k-points) and 1.9 min (490 k-points) on 16 vCPUs."]}}